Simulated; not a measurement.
{"series": "exchange with a surface group, as the face changes (reaction: Si(SiH₃)₄(g) + H* → Si(SiH₃)₃* + SiH₄(g); crystal: Si; cover of the other sites: H; at a surface Si atom)", "what_changes": "the face", "about": "These values are gathered from the members' own records, and the series may have further members that aren't given here. A pair of members is compared in the methods that have both. The methods disagree on it if two put it in opposite orders, each by more than any stated margin, and it's otherwise too close to tell if one is within that margin. Signs are counted likewise. A percentage is null where the mean size is within the margin. Agreement between methods doesn't show that they're right.", "quantities": [{"quantity": "the adsorption energy, in eV", "methods_and_checks": [{"for": ["(001)-2×1"], "about": "Plane-wave PAW DFT on slabs in VASP 6.6.1, with no zero-point terms. A learned potential proposed the structures, r²SCAN+rVV10 converged them, and any other method is a single point on those. This sort of step hasn't been checked against measurements. Where 17 of our saddles' energies from the gas were set against experiments, mostly for small molecules on silicon and metals, r²SCAN+rVV10 was off by 0.38 eV on average (70% of their mean size), and too low in 16. On the same structures the error was 0.30 eV (55%) in rev-vdW-DF2, 0.28 eV (51%) in RPBE. These checks, and any counts of repeated searches, are from calculations in our DFT code, another code. On our DFT code's structures for 81 cases, VASP's barriers and energies differed from that code's by a mean 0.016 eV in r²SCAN+rVV10 (1.4% of their mean size), by 0.009 eV or less in HSE06-D3(BJ) and RPBE (under 1%), and by 0.031 eV in rev-vdW-DF2 (3%). In the 38 quickest of 64 cases that were repeated whole, r²SCAN+rVV10's values differed by a median 0.013 eV (1%). But three of those searches ended with another path or site, and had values up to fourfold, or 1.5 eV, apart. RPBE has no dispersion term, so can put a state that dispersion binds, as it does a large adsorbed molecule, far too high. The methods' agreement is therefore also counted without it. A value “on a cluster” is a hybrid's on the slab, corrected to the named method on a cluster that is cut from it, and so isn't independent of that hybrid's."}, {"for": ["(110)"], "about": "Plane-wave PAW DFT on slabs in VASP 6.6.1, with no zero-point terms. A learned potential proposed the structures, r²SCAN+rVV10 converged them, and any other method is a single point on those. This sort of step hasn't been checked against measurements. Where 17 of our saddles' energies from the gas were set against experiments, mostly for small molecules on silicon and metals, r²SCAN+rVV10 was off by 0.38 eV on average (70% of their mean size), and too low in 16. On the same structures the error was 0.30 eV (55%) in rev-vdW-DF2, 0.28 eV (51%) in RPBE. These checks, and any counts of repeated searches, are from calculations in our DFT code, another code. On our DFT code's structures for 81 cases, VASP's barriers and energies differed from that code's by a mean 0.016 eV in r²SCAN+rVV10 (1.4% of their mean size), by 0.009 eV or less in HSE06-D3(BJ) and RPBE (under 1%), and by 0.031 eV in rev-vdW-DF2 (3%). In the 38 quickest of 64 cases that were repeated whole, r²SCAN+rVV10's values differed by a median 0.013 eV (1%). But three of those searches ended with another path or site, and had values up to fourfold, or 1.5 eV, apart. RPBE has no dispersion term, so can put a state that dispersion binds, as it does a large adsorbed molecule, far too high. The methods' agreement is therefore also counted without it."}], "members": [{"member": "(001)-2×1", "r²SCAN+rVV10": -0.53, "CCSD(T) on a cluster": -0.71, "HSE06-D3(BJ)": -0.78, "rev-vdW-DF2": -0.6, "RPBE": 0.45, "ωB97M-V on a cluster": -0.73}, {"member": "(110)", "r²SCAN+rVV10": -0.35, "HSE06-D3(BJ)": -0.53, "rev-vdW-DF2": -0.41, "RPBE": 0.22}], "agreement": {"margin": 0.03, "all methods but CCSD(T) on a cluster and RPBE and ωB97M-V on a cluster": {"on_each_member's_sign": {"agree": 2, "disagree": 0}, "on_each_pair's_order": {"agree": 1, "disagree": 0}}, "all methods": {"on_each_member's_sign": {"agree": 0, "disagree": 2}, "on_each_pair's_order": {"agree": 0, "disagree": 1}}, "HSE06-D3(BJ) against r²SCAN+rVV10": {"on_each_member's_sign": {"agree": 2, "disagree": 0}, "on_each_pair's_order": {"agree": 1, "disagree": 0}, "mean_difference": -0.215, "mean_absolute_difference_as_percent_of_the_mean_size": 48.9, "mean_absolute_difference_in_changes_between_members_as_percent_of_their_mean_size": 38.9}, "rev-vdW-DF2 against r²SCAN+rVV10": {"on_each_member's_sign": {"agree": 2, "disagree": 0}, "on_each_pair's_order": {"agree": 1, "disagree": 0}, "mean_difference": -0.065, "mean_absolute_difference_as_percent_of_the_mean_size": 14.8, "mean_absolute_difference_in_changes_between_members_as_percent_of_their_mean_size": 5.6}, "RPBE against r²SCAN+rVV10": {"on_each_member's_sign": {"agree": 0, "disagree": 2}, "on_each_pair's_order": {"agree": 0, "disagree": 1}, "mean_difference": 0.775, "mean_absolute_difference_as_percent_of_the_mean_size": 176.1, "mean_absolute_difference_in_changes_between_members_as_percent_of_their_mean_size": 227.8}}}, {"quantity": "the reaction energy, in eV", "methods_and_checks": [{"for": ["(001)-2×1"], "about": "Plane-wave PAW DFT on slabs in VASP 6.6.1, with no zero-point terms. A learned potential proposed the structures, r²SCAN+rVV10 converged them, and any other method is a single point on those. This sort of step hasn't been checked against measurements. Where 17 of our saddles' energies from the gas were set against experiments, mostly for small molecules on silicon and metals, r²SCAN+rVV10 was off by 0.38 eV on average (70% of their mean size), and too low in 16. On the same structures the error was 0.30 eV (55%) in rev-vdW-DF2, 0.28 eV (51%) in RPBE. These checks, and any counts of repeated searches, are from calculations in our DFT code, another code. On our DFT code's structures for 81 cases, VASP's barriers and energies differed from that code's by a mean 0.016 eV in r²SCAN+rVV10 (1.4% of their mean size), by 0.009 eV or less in HSE06-D3(BJ) and RPBE (under 1%), and by 0.031 eV in rev-vdW-DF2 (3%). In the 38 quickest of 64 cases that were repeated whole, r²SCAN+rVV10's values differed by a median 0.013 eV (1%). But three of those searches ended with another path or site, and had values up to fourfold, or 1.5 eV, apart. RPBE has no dispersion term, so can put a state that dispersion binds, as it does a large adsorbed molecule, far too high. The methods' agreement is therefore also counted without it. A value “on a cluster” is a hybrid's on the slab, corrected to the named method on a cluster that is cut from it, and so isn't independent of that hybrid's."}, {"for": ["(110)"], "about": "Plane-wave PAW DFT on slabs in VASP 6.6.1, with no zero-point terms. A learned potential proposed the structures, r²SCAN+rVV10 converged them, and any other method is a single point on those. This sort of step hasn't been checked against measurements. Where 17 of our saddles' energies from the gas were set against experiments, mostly for small molecules on silicon and metals, r²SCAN+rVV10 was off by 0.38 eV on average (70% of their mean size), and too low in 16. On the same structures the error was 0.30 eV (55%) in rev-vdW-DF2, 0.28 eV (51%) in RPBE. These checks, and any counts of repeated searches, are from calculations in our DFT code, another code. On our DFT code's structures for 81 cases, VASP's barriers and energies differed from that code's by a mean 0.016 eV in r²SCAN+rVV10 (1.4% of their mean size), by 0.009 eV or less in HSE06-D3(BJ) and RPBE (under 1%), and by 0.031 eV in rev-vdW-DF2 (3%). In the 38 quickest of 64 cases that were repeated whole, r²SCAN+rVV10's values differed by a median 0.013 eV (1%). But three of those searches ended with another path or site, and had values up to fourfold, or 1.5 eV, apart. RPBE has no dispersion term, so can put a state that dispersion binds, as it does a large adsorbed molecule, far too high. The methods' agreement is therefore also counted without it."}], "members": [{"member": "(001)-2×1", "r²SCAN+rVV10": -0.54, "CCSD(T) on a cluster": -0.81, "HSE06-D3(BJ)": -0.82, "rev-vdW-DF2": -0.63, "RPBE": 0.35, "ωB97M-V on a cluster": -0.79}, {"member": "(110)", "r²SCAN+rVV10": -0.29, "HSE06-D3(BJ)": -0.52, "rev-vdW-DF2": -0.38, "RPBE": 0.52}], "agreement": {"margin": 0.03, "all methods but CCSD(T) on a cluster and RPBE and ωB97M-V on a cluster": {"on_each_member's_sign": {"agree": 2, "disagree": 0}, "on_each_pair's_order": {"agree": 1, "disagree": 0}}, "all methods": {"on_each_member's_sign": {"agree": 0, "disagree": 2}, "on_each_pair's_order": {"agree": 1, "disagree": 0}}, "HSE06-D3(BJ) against r²SCAN+rVV10": {"on_each_member's_sign": {"agree": 2, "disagree": 0}, "on_each_pair's_order": {"agree": 1, "disagree": 0}, "mean_difference": -0.255, "mean_absolute_difference_as_percent_of_the_mean_size": 61.4, "mean_absolute_difference_in_changes_between_members_as_percent_of_their_mean_size": 20.0}, "rev-vdW-DF2 against r²SCAN+rVV10": {"on_each_member's_sign": {"agree": 2, "disagree": 0}, "on_each_pair's_order": {"agree": 1, "disagree": 0}, "mean_difference": -0.09, "mean_absolute_difference_as_percent_of_the_mean_size": 21.7, "mean_absolute_difference_in_changes_between_members_as_percent_of_their_mean_size": 0.0}, "RPBE against r²SCAN+rVV10": {"on_each_member's_sign": {"agree": 0, "disagree": 2}, "on_each_pair's_order": {"agree": 1, "disagree": 0}, "mean_difference": 0.85, "mean_absolute_difference_as_percent_of_the_mean_size": 204.8, "mean_absolute_difference_in_changes_between_members_as_percent_of_their_mean_size": 32.0}}}]}